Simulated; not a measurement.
{"formula": "Sr2CuZn3", "space_group": "Fmmm", "property": "relaxed structure and formation energy", "method": {"name": "r²SCAN", "program": "dft", "known_error": "On alloys and other crystals with few anions or none in our tests, it missed measured formation enthalpies by 0.05 eV per atom and volumes by 1.5% on average. Its competing phases and elements may have used any of our builds. Put on one zero, their energies agreed within 0.13 meV per atom in nine of ten, but about one magnetic run in fifty ended in another state."}, "notes": ["A learned potential took the relaxation's first steps, and DFT finished it. No distortion of lower symmetry was looked for, except any that an order of spins or orbitals brings, so the crystal may be unstable against one.", "The hull is built from a list of measured and predicted phases of these elements, in the same method. Most of those were relaxed by a learned potential and then loosely by DFT, which in a few left the potential's cell as it was.", "In our tests the cohesive energies of 22 transition metals missed by 0.4 eV per atom on average, and a compound carries its elements' errors in proportion.", "The states at the Fermi level are averaged over about 0.1 eV.", "A label such as Sr1 counts that element's sites, in the structure's order.", "The formation energy is relative to fcc Sr (ferromagnetic in r²SCAN, unlike the real metal; the moments lower that metal by about 8 meV per Sr atom), fcc Cu and hcp Zn.", "Our list of phases has no other structure of this formula, so none was compared."], "values": {"formation_energy_eV_per_atom": -0.188, "energy_above_hull_meV_per_atom": 22, "cohesive_energy_eV_per_atom": 2.17, "band_gap_eV": 0.0, "states_at_fermi_level_per_eV_per_atom": 0.66, "unenhanced_sommerfeld_coefficient_mJ_per_K2_per_mol_of_atoms": 1.54, "density_g_per_cm3": 4.91, "volume_Å3_per_atom": 24.5, "magnetic_order": "none", "dimensions_of_bonding": 3, "is_polar": false, "nearest_neighbours_Å": {"Cu–Zn": 2.5, "Sr–Zn": 3.32}, "neighbours": {"Sr1": "8 Zn at 3.34 Å and 4 Cu at 3.36 Å", "Sr2": "10 Zn (4 at 3.32, 2 at 3.40 and 4 at 3.41 Å) and 2 Cu at 3.34 Å", "Cu": "3 Zn at 2.50 Å and 6 Sr (2 at 3.34 and 4 at 3.36 Å)", "Zn1": "1 Cu at 2.50 Å, 2 Zn at 2.58 Å and 6 Sr (4 at 3.34 and 2 at 3.40 Å)", "Zn2": "1 Cu at 2.50 Å, 2 Zn at 2.58 and 2.59 Å and 6 Sr (2 at 3.32, 2 at 3.34 and 2 at 3.41 Å)"}, "lowest_mixture_of_other_formulas": [{"formula": "SrZn2", "space_group": "Imma", "share_of_atoms": 0.5, "formation_energy_eV_per_atom": -0.246, "structure_is_from": "the Materials Project"}, {"formula": "SrCu2Zn", "space_group": "R-3m", "share_of_atoms": 0.333, "formation_energy_eV_per_atom": -0.161, "structure_is_from": "OQMD"}, {"formula": "SrZn", "space_group": "Pnma", "share_of_atoms": 0.167, "formation_energy_eV_per_atom": -0.201, "structure_is_from": "the Materials Project"}], "energy_above_that_mixture_meV_per_atom": 22}, "structure": {"cell": {"a": 8.771, "b": 8.799, "c": 15.239}, "sites": [["Sr", "8f", 0.25, 0.25, 0.25], ["Sr", "8g", 0.2471, 0, 0], ["Cu", "8i", 0, 0, 0.1668], ["Zn", "8i", 0, 0, 0.3305], ["Zn", "16m", 0, 0.2459, 0.0849]], "relaxed_in": "r²SCAN", "before_relaxation": {"source": "a calculated one from the Alexandria database", "space_group": "Fmmm", "cell": {"a": 8.717, "b": 8.991, "c": 15.361}, "sites": [["Sr", "8f", 0.25, 0.25, 0.25], ["Sr", "8g", 0.2464, 0, 0], ["Cu", "8i", 0, 0, 0.1656], ["Zn", "8i", 0, 0, 0.3304], ["Zn", "16m", 0, 0.2464, 0.0852]]}}, "notes_on_the_results": {"notes": ["The relaxed crystal is itself among the listed phases, one from Alexandria.", "No lower state came from starting with parallel spins. The first, coarse run had moments, which died in the relaxation."]}, "run_times": {"relaxation_and_ground_state": ["The learned potential PET-MAD, first guess at the structure, which DFT may not use (12 atoms): 10 s on 4 vCPUs (Intel Xeon).", "r²SCAN single point, 5 runs (12 atoms): from 12 s (128 k-points, light settings) to 30 s (32 k-points, spin-polarised) on 4 vCPUs, summing to 2.0 min.", "r²SCAN relaxation (12 atoms, 147 k-points, spin-polarised, 5 steps): 24 s on 16 vCPUs (AMD EPYC).", "r²SCAN single point with band energies (12 atoms, 147 k-points, bands at 160 k-points): 23 s on 16 vCPUs (AMD EPYC).", "Together these used 21 vCPU-minutes."]}}